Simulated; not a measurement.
{"material": "amorphous Al₀.₈Ca₀.₂O₁.₄ on GaP", "family": "amorphous insulators on silicon, germanium and other cubic channels", "design": {"channel": "GaP", "host": "Al", "guest": "Ca", "share": 0.2, "nitrogen": 0}, "what": "one cell of amorphous Al₀.₈Ca₀.₂O₁.₄", "formula": "Al40Ca10O70", "method": "Quenched from the melt with the learned potential PET-MAD, which also gave the vibrations, and relaxed with its cell in r²SCAN (our DFT code). The gap with vibrations is from one snapshot, so its difference from the gap at rest is noisy. A gap is at Γ. It passes over one filled level for every 20 anions, and up to as many empty ones that are spread over fewer than ten atoms. Our DFT code is version 0.2.0, and VASP is version 6.6.1, in our patched build r10. PET-MAD gives forces in two ways, as the gradient of its energy and by a quicker direct prediction, which needn't agree with it. This cell was quenched with the gradient, and the glasses in the method's own check against measurements with the direct forces. The optical permittivity is from r²SCAN in VASP.", "check_against_measurements": {"summary": "This method failed its check, against internal photoemission from one group on 12 channels and photoemission from seven groups on silicon. Between channels, a change in the insulator's conduction edge over the channel's valence edge was 0.68 eV off (root mean square), where 0.5 was allowed and predicting no change gives 0.70. A change of insulator was 0.69 eV off for electrons, against 0.64, and 0.87 for holes, against 0.92. Without silica, both were about twice as far off as predicting no change. Against internal photoemission, the conduction edges of insulators other than silica lay 0.5 eV too low on silicon, on average, and 0.5 eV too high on germanium. Barriers for holes were 0.7 eV too high on average, and Al₂O₃'s and HfO₂'s on silicon 0.9 to 2.3 eV too high. Nine of the alloy channels weren't compared, SiGe among them. The channel's gap, which the barrier for electrons subtracts, is unchecked, as are the density, the permittivity and the bonds.", "properties": {}}, "caveats": ["By our own rule, a cell is partly crystallised if its cations' strongest Bragg peak is over half a perfect crystal's. Glassy ones have 0.15 to 0.4 of it, and some lie between.", "The hybrid's gaps of these glasses can miss those of real films by about 2 eV either way. Silica's is 9.9 eV against a measured 8.9 (Afanas'ev and Stesmans, 2000)."], "quench_ps": 13.8, "partly_crystallised": false, "density_g_cm3": 2.786, "optical_permittivity_zz": 2.647, "gap_ev": {"r2scan": 4.277, "hse06": 5.344, "dielectric_dependent_pbe0": 7.338, "dielectric_dependent_pbe0_with_vibrations": 7.084}, "cations": {"Al": {"anions_around": 4.25, "median_bond_angstrom": 1.776}, "Ca": {"anions_around": 5.7, "median_bond_angstrom": 2.427}}, "largest_force_left_ev_angstrom": 0.018, "structure_from_learned_potential": {"lattice_angstrom": [[11.592, 0.0, 0.0], [0.0, 11.592, 0.0], [0.0, 0.0, 11.592]], "sites_fractional": [["O", 0.9546, 0.5531, 0.9954], ["O", 0.8448, 0.8454, 0.4107], ["O", 0.5147, 0.25, 0.7647], ["O", 0.7656, 0.1564, 0.8037], ["Al", 0.812, 0.2947, 0.78], ["O", 0.6535, 0.2272, 0.1331], ["Al", 0.4095, 0.9485, 0.5465], ["O", 0.4201, 0.6934, 0.5915], ["Al", 0.5697, 0.3387, 0.6558], ["O", 0.2899, 0.6788, 0.0718], ["O", 0.467, 0.532, 0.426], ["O", 0.1387, 0.1207, 0.5262], ["Al", 0.51, 0.5764, 0.5672], ["O", 0.6808, 0.6584, 0.3057], ["Al", 0.0312, 0.8755, 0.8802], ["O", 0.4339, 0.2202, 0.0615], ["Al", 0.7035, 0.4852, 0.8417], ["Al", 0.9039, 0.9344, 0.3002], ["Al", 0.8002, 0.7591, 0.7886], ["Al", 0.0787, 0.1999, 0.0051], ["Ca", 0.7311, 0.9243, 0.5464], ["Ca", 0.1809, 0.3732, 0.2777], ["Al", 0.472, 0.3663, 0.3957], ["Al", 0.0422, 0.2115, 0.4558], ["O", 0.0789, 0.3517, 0.5143], ["Al", 0.1838, 0.8714, 0.6436], ["Ca", 0.8465, 0.1475, 0.1107], ["O", 0.0935, 0.8119, 0.0044], ["Al", 0.7922, 0.0178, 0.8565], ["O", 0.8292, 0.0608, 0.2803], ["O", 0.5466, 0.2966, 0.5135], ["Al", 0.5248, 0.138, 0.4567], ["O", 0.533, 0.766, 0.0459], ["O", 0.5847, 0.5455, 0.9034], ["Ca", 0.0237, 0.6788, 0.1547], ["O", 0.5506, 0.9006, 0.598], ["Al", 0.5852, 0.6948, 0.9222], ["Al", 0.4481, 0.1208, 0.7285], ["O", 0.3249, 0.5869, 0.7699], ["O", 0.7322, 0.9099, 0.7609], ["O", 0.3081, 0.1111, 0.784], ["O", 0.1444, 0.9289, 0.786], ["Al", 0.5546, 0.5748, 0.3031], ["Al", 0.9871, 0.4216, 0.6249], ["O", 0.9257, 0.6367, 0.3292], ["O", 0.585, 0.4256, 0.2838], ["O", 0.0546, 0.9697, 0.3258], ["O", 0.7941, 0.3815, 0.9112], ["O", 0.309, 0.4268, 0.1365], ["O", 0.0376, 0.5219, 0.7292], ["O", 0.4378, 0.1009, 0.5824], ["Al", 0.4162, 0.7492, 0.1347], ["Ca", 0.2842, 0.664, 0.4493], ["O", 0.0475, 0.9136, 0.573], ["O", 0.3693, 0.8288, 0.2492], ["O", 0.4872, 0.2224, 0.3236], ["O", 0.4688, 0.0377, 0.1634], ["O", 0.2192, 0.2207, 0.0658], ["O", 0.4813, 0.4619, 0.6681], ["Ca", 0.8108, 0.4867, 0.377], ["Al", 0.3853, 0.7352, 0.7382], ["Al", 0.8123, 0.732, 0.3102], ["Ca", 0.9768, 0.7314, 0.5288], ["O", 0.7782, 0.2939, 0.334], ["Al", 0.3254, 0.0931, 0.0867], ["O", 0.8902, 0.5152, 0.5534], ["Al", 0.3643, 0.4422, 0.7628], ["O", 0.1889, 0.5783, 0.2736], ["O", 0.1065, 0.2066, 0.8557], ["O", 0.8621, 0.825, 0.1949], ["O", 0.6577, 0.5664, 0.5499], ["O", 0.7963, 0.4372, 0.152], ["O", 0.6713, 0.0964, 0.4625], ["O", 0.2597, 0.0547, 0.2263], ["Ca", 0.5977, 0.1646, 0.9322], ["O", 0.8085, 0.7419, 0.6308], ["Al", 0.2314, 0.3824, 0.5429], ["Al", 0.8856, 0.4225, 0.0312], ["Al", 0.6977, 0.3457, 0.2168], ["Al", 0.109, 0.0837, 0.2296], ["O", 0.7258, 0.7531, 0.9232], ["O", 0.1608, 0.7248, 0.6315], ["O", 0.3172, 0.7986, 0.8667], ["Al", 0.5199, 0.1782, 0.1843], ["Al", 0.2413, 0.2442, 0.8044], ["O", 0.9487, 0.7545, 0.8263], ["Al", 0.9925, 0.6061, 0.8574], ["O", 0.2708, 0.3366, 0.6841], ["Al", 0.385, 0.9723, 0.2756], ["O", 0.9082, 0.1571, 0.4931], ["O", 0.9384, 0.9921, 0.8582], ["O", 0.733, 0.0291, 0.9945], ["Al", 0.3267, 0.3243, 0.0339], ["Al", 0.2141, 0.7333, 0.9526], ["O", 0.9716, 0.2992, 0.0442], ["Al", 0.1777, 0.5959, 0.7105], ["O", 0.2995, 0.9964, 0.9823], ["O", 0.2567, 0.906, 0.493], ["Ca", 0.0184, 0.1012, 0.7022], ["O", 0.3217, 0.3557, 0.8869], ["O", 0.1416, 0.6352, 0.8652], ["Ca", 0.7008, 0.863, 0.0795], ["O", 0.4543, 0.0004, 0.404], ["Al", 0.2935, 0.9555, 0.8394], ["O", 0.0788, 0.2113, 0.3084], ["O", 0.3399, 0.8949, 0.6869], ["O", 0.2152, 0.527, 0.5723], ["Al", 0.1266, 0.9839, 0.4648], ["O", 0.7006, 0.3848, 0.7188], ["Al", 0.576, 0.8976, 0.7461], ["Al", 0.7924, 0.1575, 0.3967], ["O", 0.798, 0.5878, 0.78], ["O", 0.9356, 0.3025, 0.7001], ["O", 0.5299, 0.7595, 0.7936], ["Al", 0.301, 0.5688, 0.1761], ["O", 0.5197, 0.0185, 0.8157], ["O", 0.3159, 0.3569, 0.4205], ["O", 0.0356, 0.0845, 0.098], ["O", 0.4428, 0.6164, 0.2121], ["Al", 0.7807, 0.5916, 0.6262]]}, "structure_after_r2scan": {"lattice_angstrom": [[11.615, -0.053, 0.003], [-0.053, 11.639, -0.091], [0.003, -0.091, 11.461]], "sites_fractional": [["O", 0.9543, 0.554, 0.9961], ["O", 0.8441, 0.8469, 0.4103], ["O", 0.5179, 0.249, 0.7674], ["O", 0.7702, 0.1557, 0.8009], ["Al", 0.8124, 0.295, 0.7779], ["O", 0.6537, 0.2262, 0.1317], ["Al", 0.4109, 0.9479, 0.5459], ["O", 0.4197, 0.6908, 0.5929], ["Al", 0.5685, 0.3396, 0.6586], ["O", 0.2904, 0.6764, 0.0716], ["O", 0.4672, 0.5273, 0.4274], ["O", 0.1365, 0.1224, 0.5252], ["Al", 0.5087, 0.5741, 0.5704], ["O", 0.6817, 0.6548, 0.3068], ["Al", 0.0325, 0.8776, 0.8823], ["O", 0.4338, 0.2201, 0.061], ["Al", 0.7078, 0.4859, 0.8446], ["Al", 0.9029, 0.9345, 0.2992], ["Al", 0.8017, 0.7625, 0.7893], ["Al", 0.08, 0.1998, 0.0036], ["Ca", 0.731, 0.9264, 0.5467], ["Ca", 0.1785, 0.3715, 0.2736], ["Al", 0.4706, 0.3639, 0.3955], ["Al", 0.0396, 0.2105, 0.4545], ["O", 0.0766, 0.3523, 0.5099], ["Al", 0.1846, 0.8704, 0.6416], ["Ca", 0.8492, 0.1515, 0.1133], ["O", 0.0946, 0.8144, 0.0071], ["Al", 0.7943, 0.0189, 0.8564], ["O", 0.8267, 0.0586, 0.2791], ["O", 0.5441, 0.296, 0.5149], ["Al", 0.5244, 0.1382, 0.4577], ["O", 0.534, 0.7666, 0.0496], ["O", 0.5911, 0.5477, 0.9083], ["Ca", 0.023, 0.682, 0.1524], ["O", 0.5507, 0.8996, 0.5975], ["Al", 0.5879, 0.6966, 0.9246], ["Al", 0.4504, 0.1199, 0.7314], ["O", 0.3224, 0.5876, 0.7725], ["O", 0.7328, 0.9106, 0.7602], ["O", 0.3102, 0.1101, 0.7854], ["O", 0.145, 0.9275, 0.7855], ["Al", 0.5546, 0.5719, 0.3043], ["Al", 0.9856, 0.4225, 0.6216], ["O", 0.9267, 0.6411, 0.3287], ["O", 0.5845, 0.4235, 0.2819], ["O", 0.0536, 0.9699, 0.3236], ["O", 0.7954, 0.3804, 0.9127], ["O", 0.3114, 0.4269, 0.1374], ["O", 0.0363, 0.5234, 0.7266], ["O", 0.4384, 0.0996, 0.5838], ["Al", 0.4159, 0.7484, 0.1366], ["Ca", 0.2825, 0.6593, 0.4515], ["O", 0.0486, 0.9132, 0.5718], ["O", 0.3639, 0.8309, 0.248], ["O", 0.4872, 0.2202, 0.3236], ["O", 0.4671, 0.0375, 0.1607], ["O", 0.2197, 0.2217, 0.0662], ["O", 0.4789, 0.4606, 0.6717], ["Ca", 0.8147, 0.4881, 0.3714], ["Al", 0.3854, 0.7348, 0.7403], ["Al", 0.8113, 0.7322, 0.3084], ["Ca", 0.9757, 0.7323, 0.5259], ["O", 0.7779, 0.2919, 0.335], ["Al", 0.3256, 0.0948, 0.0864], ["O", 0.8894, 0.5152, 0.5506], ["Al", 0.3579, 0.4429, 0.7613], ["O", 0.188, 0.5765, 0.2752], ["O", 0.1065, 0.2044, 0.8526], ["O", 0.8604, 0.8246, 0.1924], ["O", 0.6558, 0.5655, 0.5562], ["O", 0.8012, 0.4341, 0.1562], ["O", 0.6701, 0.0967, 0.4641], ["O", 0.2593, 0.0576, 0.2272], ["Ca", 0.6034, 0.1686, 0.9321], ["O", 0.8095, 0.7408, 0.6312], ["Al", 0.2297, 0.3798, 0.54], ["Al", 0.8889, 0.4222, 0.0323], ["Al", 0.6981, 0.3443, 0.2173], ["Al", 0.1086, 0.0828, 0.2271], ["O", 0.7266, 0.7585, 0.9243], ["O", 0.1613, 0.7235, 0.6268], ["O", 0.3171, 0.7994, 0.8685], ["Al", 0.5203, 0.177, 0.1828], ["Al", 0.2414, 0.2415, 0.8016], ["O", 0.9492, 0.757, 0.8275], ["Al", 0.9882, 0.6078, 0.8555], ["O", 0.2687, 0.3331, 0.6813], ["Al", 0.3826, 0.9736, 0.2741], ["O", 0.9074, 0.1524, 0.4934], ["O", 0.9396, 0.9922, 0.8574], ["O", 0.7353, 0.0332, 0.9952], ["Al", 0.3285, 0.3241, 0.0335], ["Al", 0.2136, 0.7345, 0.9544], ["O", 0.9757, 0.3009, 0.0446], ["Al", 0.176, 0.5973, 0.7104], ["O", 0.2943, 0.9969, 0.9832], ["O", 0.257, 0.9093, 0.4929], ["Ca", 0.0131, 0.1011, 0.6992], ["O", 0.3204, 0.3552, 0.8857], ["O", 0.1378, 0.6388, 0.8648], ["Ca", 0.6983, 0.8709, 0.083], ["O", 0.4561, 0.9996, 0.4023], ["Al", 0.2925, 0.9549, 0.8394], ["O", 0.0751, 0.2103, 0.3056], ["O", 0.3409, 0.8937, 0.6873], ["O", 0.2175, 0.5233, 0.5743], ["Al", 0.1272, 0.9847, 0.464], ["O", 0.7011, 0.385, 0.7198], ["Al", 0.5767, 0.8969, 0.747], ["Al", 0.7907, 0.1564, 0.3975], ["O", 0.8041, 0.5875, 0.7831], ["O", 0.9351, 0.3042, 0.6967], ["O", 0.5304, 0.7598, 0.7957], ["Al", 0.3008, 0.5684, 0.1773], ["O", 0.5227, 0.019, 0.8172], ["O", 0.3143, 0.3539, 0.4167], ["O", 0.0355, 0.0846, 0.0944], ["O", 0.4418, 0.6183, 0.2165], ["Al", 0.7818, 0.591, 0.6273]]}, "run_times": ["r²SCAN and HSE06 on the channel's crystal in our DFT code (8 atoms): 15 s on 16 vCPUs (AMD EPYC).", "melt and quench of the insulator on the channel with PET-MAD, 10 runs (244 atoms): 553 to 1,349 s each on 16 vCPUs (AMD EPYC, Intel Xeon).", "r²SCAN relaxation of the stack in our DFT code, 10 runs (244 atoms): 131 to 268 s each on 16 vCPUs (AMD EPYC, Intel Xeon).", "melt, quench and vibrations of the glass with PET-MAD, on its energy's gradient, 6 runs (120 atoms): 3,834 to 4,713 s each on 4 vCPUs (AMD EPYC, Intel Xeon).", "r²SCAN relaxation of the glass in our DFT code, 6 runs (120 atoms): 92 to 249 s each on 16 vCPUs (AMD EPYC, Intel Xeon).", "levels of the glass in our DFT code, once with HSE06 and twice with dielectric-dependent PBE0, 6 runs (120 atoms): 157 to 395 s each on 16 vCPUs (AMD EPYC, Intel Xeon)."]}